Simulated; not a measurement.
{"film": "amorphous In–Ga–Zn oxide (In:Ga:Zn = 2:2:1)", "defect": "one added H", "method": "Plane-wave PAW DFT in VASP 6.6.1, with the potentials In_d, Ga_d_GW, Zn, O and H, at 450 eV, in a periodic amorphous cell of about 72 metal atoms, made self-consistent at the one k-point (¼, ¼, ¼). Each run begins with a rough one in PBEsol, which in a charged cell gives a BRMIX warning, as it starts from neutral atoms. Every run is a single point at a structure that r²SCAN relaxed in our DFT code, in a cell that a learned potential had quenched. A defect's structure is a minimum from a search about one site. It needn't be the lowest there, nor its charge the stable one. The cell has one defect for about 100 O, and a uniform background cancels any charge. Its O are matched to the perfect film's by the least movement, which also names any vacant site, and a distance from the defect is from the nearest of that site and its H. r²SCAN and LAK are meta-GGAs, and HSE06 is a screened hybrid. A shift is a core electron's binding energy, as XPS sees it, less its element's mean in the perfect cell. An initial-state shift has no hole, and is that of the depth of r²SCAN's 1s level, for the metals too. A shift with the hole comes from the cost in total energy of taking an electron from one atom's O 1s, In 3d, Ga 2p or Zn 2p shell and out of the cell, while the valence electrons relax, without spin, and the atoms and the other core electrons are held. That cost less the 1s level's depth is set against its mean over eight O, or two atoms of that metal, drawn at random from the perfect cell, and the difference is added to the initial-state shift. A defect's cell is aligned with the perfect one on the levels of the half of the atoms that lie furthest from the defect. The atoms described are any hydroxyl's O, the nearest metal to any H on metal and, where electrons are trapped, the nearby metal or pair of metals whose spheres gain most s electrons in r²SCAN. Beside an H, those must also match the metals that hold the electrons in our DFT code. If that leaves no O or no metal, the most changed one is added, which is that within 4 Å whose 1s level the defect moves most, up or down. In, Ga and Zn count as bonded to O within 2.65, 2.35 and 2.5 Å, and to H within 2.45, 2.2 and 2.25, and H to O within 1.3.", "film's_making": "The film is modelled by 8 cubic, periodic and stoichiometric cells of 168 atoms, with no surface and no hydrogen of their own. A learned potential cooled each from a melt, at 10 K/ps from 1,900 to 700 K, at no pressure. r²SCAN relaxed the cells to zero pressure, though a cube keeps a shear stress of about 1 GPa, and aged them: it put a vacancy (neutral, and +2) or a proton at each O, or a hydride beside each metal atom, relaxed, undid that and relaxed again, and kept any form that was over 0.04 eV lower with no O–O or metal–metal bond. A wider search can still find lower ones. A sputtered or ALD film isn't made so, and its structure may differ.", "known_errors": "An initial-state shift can have the wrong sign beside a defect: in our first 450 or so defects, r²SCAN's hole added 0.4 to 1.0 eV at a hydroxyl, and took 0.3 to 1.0 eV from a metal with trapped electrons, 0.2 ± 0.1 from a hydride's metal and 0.1 ± 0.2 from an O beside a vacancy. Beside a charged defect that was alone, with no free carriers, the shifts would be roughly 0.2 eV higher for each positive charge and lower for each negative one, which can be 100% of them, and that isn't added. The few drawn atoms leave the zero of the shifts with a hole unsure by about 0.04 eV, or 8% of a shift of 0.5 eV. In five defects' cells, a cutoff of 600 eV or four k-points moved r²SCAN's shifts by at most 0.01 eV, or 2% of their mean size. Between gases, such shifts were within about 5% of those of PySCF with all electrons, though each metal had only two or three gases. No larger cell was tried, and no second code has repeated a film.", "lab_check": "Against hydroxyls' measured O 1s shifts in eight crystalline hydroxides and oxyhydroxides, r²SCAN's were 14% (0.16 eV) off on average, mostly too small, which passes our bar of 25%. LAK's and HSE06's were 12% off. In amorphous InGaZnO₄, ZnGa₂O₄ and ZnAl₂O₄, seven separations of O 1s from a metal's line, less the same in that metal's own oxide, were 92% (0.23 eV) off in r²SCAN, which misses that bar, though the sources themselves scatter by 0.1 to 0.3 eV. The shifts of metal–metal bonds in GaSe and InSe had the right sign and were 33% too small, but are too few for a test. No shift at a vacancy or a hydride was checked.", "series": "XPS shifts: added H atoms in amorphous In–Ga–Zn oxide (In:Ga:Zn = 2:2:1)", "cell": {"name": "cell 8, site 157", "atoms_with_no_defect": "In28 Ga28 Zn14 O98", "side_Å": 12.98, "film's_density_g/cm³": 5.88}, "charge": "−1", "hydrogen_is": "a hydroxyl", "atoms_within_4_Å_of_the_defect_or_described_below,_by_their_numbers_in_this_cell,_xyz_in_Å": "H 168: 0.00 0.00 0.00; O 152: -0.89 0.29 0.31; O 157: 1.26 -0.90 -0.87; In 0: -1.80 -1.66 0.94; In 13: -1.51 2.24 -0.63; In 17: -0.04 -2.05 -2.09; O 80: 1.56 -1.17 2.19; O 129: -0.19 -2.94 0.12; O 154: 0.78 1.73 2.32; Ga 29: 2.19 0.54 2.02; In 4: -1.35 1.11 2.50; Ga 47: 2.91 -0.05 -1.11; In 21: 1.91 -2.52 0.56; O 125: -2.38 -1.80 -1.24; O 101: -1.39 -0.90 2.87; O 99: 3.29 0.54 0.56; O 106: -0.40 2.48 -2.31; O 95: 2.29 1.28 -2.22; O 124: -0.61 -0.47 -3.46; O 133: -2.10 2.62 1.29; O 117: -3.02 1.14 -1.67; In 15: 0.71 1.10 -3.54; Ga 48: -3.70 -0.46 -1.14; Zn 56: 4.47 -2.93 0.91", "about_this_form": ["This form is a minimum in r²SCAN, but not in HSE06. Relaxing it in HSE06 in our DFT code led to another structure, with a move of 0.5 Å. All values here, HSE06's included, are at r²SCAN's structure.", "A wider search in r²SCAN has since found a lower form at this site and charge.", "Its H is bonded as at charge +1, and metals nearby trap the two further electrons. Except in Ga-rich films with no In, such forms nearly always lie over their site's form at +1 in HSE06, even with the Fermi level at the conduction edge.", "The film doesn't go back once this defect is undone, so its changes include a lasting rearrangement."], "atoms": [{"line": "O 1s of atom 152", "is": "a hydroxyl's O", "neighbours_(and_how_many_O_each_metal_has)": "In at 2.24 Å (5 O), In at 2.25 Å (6 O), In at 2.37 Å (6 O); H at 0.993 Å", "from_the_defect_Å": 0.99, "in_the_perfect_film": "In at 2.13 Å (5 O), In at 2.14 Å (6 O), In at 2.29 Å (6 O)", "moved_from_there_Å": 0.6, "initial-state_shift_in_r²SCAN_eV": 0.65, "of_which_the_change_from_the_perfect_film_eV": 1.09, "shift_with_the_hole_eV": {"r²SCAN": 1.09, "LAK": 1.22, "HSE06": 1.09}}, {"line": "In 3d of atom 21", "is": "a metal with a share of the trapped electrons", "neighbours": "O at 2.14, 2.19, 2.25 and 2.64 Å; nearest metal Zn at 2.62 Å", "from_the_defect_Å": 3.21, "in_the_perfect_film": "O at 2.09, 2.09, 2.10, 2.19 and 2.24 Å; nearest metal Ga at 2.91 Å", "moved_from_there_Å": 0.61, "s_electrons_gained_in_r²SCAN": 0.2, "initial-state_shift_in_r²SCAN_eV": 0.25, "of_which_the_change_from_the_perfect_film_eV": 0.22, "shift_with_the_hole_eV": {"r²SCAN": -0.26, "LAK": -0.26, "HSE06": -0.33}}, {"line": "Zn 2p of atom 56", "is": "a metal with a share of the trapped electrons", "neighbours": "O at 1.98, 1.98 and 2.01 Å; nearest metal In at 2.62 Å", "from_the_defect_Å": 5.42, "in_the_perfect_film": "O at 1.92, 1.96, 1.96 and 2.03 Å; nearest metal In at 3.12 Å", "moved_from_there_Å": 0.18, "s_electrons_gained_in_r²SCAN": 0.05, "initial-state_shift_in_r²SCAN_eV": 0.56, "of_which_the_change_from_the_perfect_film_eV": 0.61, "shift_with_the_hole_eV": {"r²SCAN": -0.09, "LAK": -0.16, "HSE06": -0.14}}], "other_atoms_within_4_Å": {"columns": "the atom (and its neighbours), its distance from the defect in Å, its initial-state shift in r²SCAN, and the change in that from the perfect film, in eV", "rows": ["O 157 (In2Ga) 1.78 -0.16 0.17", "In 0 (6 O) 2.63 -0.01 0.25", "In 13 (5 O) 2.77 0.02 0.43", "In 17 (6 O) 2.93 0.20 0.44", "O 80 (In2Ga) 2.94 -0.29 -0.13", "O 129 (In3Ga) 2.94 0.53 0.25", "O 154 (InGa2) 2.99 0.58 -0.12", "Ga 29 (4 O) 3.03 -0.24 -0.33", "In 4 (6 O, was 5 O) 3.05 0.24 -0.03", "Ga 47 (4 O) 3.11 -0.24 -0.01", "O 125 (In3Ga) 3.23 0.05 0.14", "O 101 (In3) 3.31 -0.38 -0.10", "O 99 (Ga2, was InGa2) 3.38 -0.57 -0.40", "O 106 (In2Ga) 3.41 0.08 0.36", "O 95 (InGa2) 3.44 0.19 -0.04", "O 124 (In2Ga) 3.55 0.33 0.16", "O 133 (In3) 3.60 -0.23 -0.02", "O 117 (In2Ga) 3.64 -0.11 0.15", "In 15 (5 O) 3.78 0.15 0.21", "Ga 48 (4 O) 3.90 0.01 0.14"]}, "initial-state_shifts_in_r²SCAN_of_the_cell's_97_O_other_than_a_hydroxyl's": {"mean_change_from_the_perfect_film_of_the_12_within_4_Å_eV": 0.04, "greatest_eV": {"here": 1.02, "at_the_same_sites_in_the_perfect_film": 0.91}, "number_over_+0.8_eV": {"here": 2, "at_the_same_sites_in_the_perfect_film": 1}}, "rough_addition_to_the_shifts_beside_the_defect_if_it_were_alone,_with_no_background_or_free_carriers,_as_a_point_charge_in_the_film's_calculated_static_permittivity_eV": -0.21, "mean_seconds_for_one_hole_on_16_vCPUs,_with_the_last_two_starting_from_r²SCAN's_orbitals": {"the start in PBEsol": 228, "r²SCAN": 423, "LAK": 511, "HSE06": 2648}, "run_times": ["r²SCAN ground state, with core levels and field gradients, in VASP, 2 runs (168 to 169 atoms): 695 to 729 s each on 16 vCPUs (AMD EPYC).", "single points with a core hole in r²SCAN, then LAK, then HSE06, in VASP, 3 runs (169 atoms): 2,459 to 5,186 s each on 16 vCPUs (AMD EPYC).", "LAK ground state, with core levels and field gradients, in VASP (169 atoms): 698 s on 16 vCPUs (Intel Xeon).", "HSE06 ground state, with core levels and field gradients, in VASP (169 atoms): 2,864 s on 16 vCPUs (AMD EPYC)."]}